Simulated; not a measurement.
{"formula": "YIrAl4Si2", "space_group": "P4/mmm", "property": "optical response and colour of a metal", "method": {"name": "r²SCAN", "program": "dft", "known_error": "In our tests on 21 metals, its reflectance near 633 nm missed the measured one by 4 percentage points in the median, but by 19 to 28 in copper, TiN and AuAl₂, and in an earlier test by 38 in VN."}, "notes": ["The spectrum is that of independent particles, without local fields or spin–orbit coupling. The free electrons' damping isn't calculated, but taken as 0.1 eV. The transitions between bands are smeared by 0.1 eV, and their lifetimes, which would smooth peaks and dips, are left out.", "A reflectance is a flat surface's at normal incidence, and the colour is that of its mirror reflection in daylight. They and ε are means over polarisations. The film is free-standing and has that mean ε, and the sunlight is AM1.5G. The sphere is far smaller than the wavelength, and a value for a range is a mean over photon energy. The dip is the lowest clear local minimum from 390 to 750 nm, and its place is only rough.", "The lowest plasmon is taken as the first energy at which ε₁ rises through zero with an ε₂ under 2, or under 5 if that zero is sharp. The strongest peak of energy loss can lie far higher. Over 8 eV ε₁ often grazes zero, so the plasmon can be many eV wide, and another zero could have counted. Its energy hasn't been tested against measurement."], "values": {"unscreened_plasma_energy_of_free_electrons_eV": 3.95, "least_unscreened_plasma_energy_over_polarisations_eV": 3.25, "polarisation_of_plasmon_and_onset": "across c", "lowest_plasmon_eV": 16.75, "interband_onset_eV": null, "reflectance_percent": {"450 nm": 49, "550 nm": 55, "633 nm": 57, "650 nm": 57}, "permittivity_at_633_nm": {"ε1": -0.51, "ε2": 25}, "dip_in_reflectance": {"wavelength_nm": 420, "reflectance_percent": 47}, "interband_ε2": {"0.5 eV": 36, "0.75 eV": 40, "1 eV": 34, "1.25 eV": 29, "1.5 eV": 28, "2 eV": 24, "3 eV": 15, "5 eV": 10}, "plasmonic_quality_−ε1/ε2_at_633_nm": 0.02, "colour_CIELAB": {"L*": 79, "a*": -1, "b*": 5, "C*": 5}, "sunlight_absorbed_by_an_opaque_piece_percent": 42, "daylight_through_a_10_nm_film_percent": 21, "width_of_hyperbolic_range_eV": 0.0, "absorption_of_a_small_sphere_in_water_um2_per_um3": {"400 to 700 nm": 14, "700 to 1350 nm": 4.8}, "mean_interband_ε2_from_800_to_2500_nm": 34}, "structure": {"cell": {"a": 4.169, "c": 8.133}, "sites": [["Y", "1a", 0, 0, 0], ["Ir", "1b", 0, 0, 0.5], ["Al", "4i", 0, 0.5, 0.3325], ["Si", "2h", 0.5, 0.5, 0.141]], "relaxed_in": "r²SCAN", "starting_structure": "a guess, made by putting other elements into another crystal's structure, and relaxing or resizing it with learned potentials"}, "ground_state": {"method": "r²SCAN", "program": "dft", "energy_above_hull_meV_per_atom": 26, "magnetic_order": "none"}, "notes_on_the_results": {"notes": ["The free electrons' plasma energy is 3.95 eV (4.3 across c and 3.3 along c). The plasmon is given for light polarised across c, where the crystal conducts best. That polarisation's ε₁ first rises through zero at 1.07 eV, but with an ε₂ of 28 that is too damped to count as a plasmon. The lowest zero that is sharp, or has little loss, is the plasmon at 16.75 eV.", "For light polarised across c, the ε₂ of the transitions between bands is already over 1 at 0.3 eV, the lowest energy that is looked at, so no onset is given. A clear window, in which it stays under 1 just above the plasmon, is looked for only where the plasmon lies under 5 eV.", "At 633 nm, depending on the polarisation, it reflects 56% across c and 60% along c, a contrast of 4 points.", "The absorption of a small sphere of it in water has no strong, clear peak between 0.5 and 5 eV, but rises to 51 μm² per μm³ by 5 eV. The sphere's plasmon needs ε₁ near −3.5 and a small ε₂.", "From 2.72 eV to 3.69 eV, ε₁ is negative for one polarisation and positive for another, and that is the widest of several such stretches. But to count as hyperbolic it has to be larger in size than ε₂ in both, and no such range is 0.05 eV wide. Within that stretch it comes nearest at 2.87 eV, where ε is 2.0 + 14i across c and −2.3 + 16i along c."]}, "run_times": {"this_property": ["r²SCAN single point with independent-particle optics (8 atoms, 432 k-points, 77 bands, k·p interpolation between the k-points): 62 s on 4 vCPUs (AMD EPYC)."]}}